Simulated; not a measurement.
{"film": "organosilicate glass (SiCOH) with CH₂ as a quarter of its bridges", "gas": "HCl", "method": "Plane-wave PAW DFT in VASP 6.6.1, at Γ, in fixed periodic cells with one neutral molecule or atom of the gas. The learned potential PET-MAD-S 1.6, with D3, proposed the sites and paths, and chose the optimiser's steps. Any structure here was then relaxed on r²SCAN+rVV10's own forces, with a cutoff of 400 eV and VASP's standard PAW datasets for most non-metals. Those settings also gave the vibrations, and leave multiple bonds such as N₂'s about 1% too long. Energies are single points at those structures, with more accurate datasets and a cutoff of 600 eV, in r²SCAN+rVV10, rev-vdW-DF2, PBE0-D3(BJ) and r²SCAN. The last lacks long-range dispersion, and any of them may prefer another site or path than the first's. Spin is assumed to be absent. Energies have no zero-point or thermal term, unless they say so.", "cells": "The film is modelled by 5 periodic cells, with no surface, which were chosen from 12 for a low energy and a wide gap. Each was built from chosen groups, with no dangling bond, by Wooten, Winer and Weaire's bond switching on our own rough springs, at a chosen 1.75 g/cm³, so its chemistry is assumed, and a deposited film has more defects. The learned potential PET-MAD-S 1.6 then relaxed each, with or without a brief anneal, and kept whichever of 50 or more local disturbances lowered it, and r²SCAN+rVV10 relaxed it to zero stress. This case tried 5 of them, with their atoms relaxed again in VASP.", "check_against_measurements": "This case has no verdict of its own. r²SCAN+rVV10's medians, with zero-point energy, were compared with measurements by marks that were set beforehand. For He, Ne, H₂, O₂, Ar and N₂ in plain, melt-quenched amorphous SiO₂ they're 0.07 eV from silica glass's heats of solution on average, and five bind too strongly. That passes the mark of 0.1 eV, but is 64% of their mean size, so it shows little more than that they're small. SiO₂ of ordinary density that was built by bond switching does the same.", "known_errors": "These are in r²SCAN+rVV10, with percentages of the values' mean size. A case's cells scatter by 0.12 eV (33%) on average, as a standard deviation, so a median of five is itself rough. In cells of 22 films, nearly all of light elements, eight k-points, relaxing at the final settings, or single points in a second code (our DFT code) each moved the value by at most 0.006 eV (under 2%) on average, as did eight copies of the cell with one molecule, in the learned potential. A harder search from another seed found a site more than 0.05 eV lower in 1 of 30 cells, by 0.38 eV (57% of that one).", "film_alone": {"atoms_in_a_cell": {"Si": 32, "C": 16, "O": 48, "H": 32}, "density_g_per_cm3": 1.84, "median_gap_at_Γ_eV": {"r²SCAN+rVV10": 5.43, "rev-vdW-DF2": 4.61, "PBE0-D3(BJ)": 7.08, "r²SCAN": 5.59}}, "definitions": "A cell's energy of solution is that of moving one molecule or atom from the vacuum to the lowest site found in that cell, and is negative where it binds. The gas has to stay whole, with no new covalent bond, though it may bind to a metal's ion, and H₂O, NH₃, HF and H₂ to any cation. The potential relaxed it from dozens of starts in each cell, and r²SCAN+rVV10 from the lowest few of those. A real film also has rare sites that cells so small lack, which could hold the first of a gas more tightly. The gas's vibrations are harmonic, with the film held. One whose force constant is negative or under 0.05 eV/Å² is listed as soft, and is raised to that wherever it's used. The film's strain energy is that of its atoms as they stand, with the gas taken away, minus the relaxed film's. Two of the film's atoms count as bonded up to 0.33 Å beyond their covalent radii's sum, but not a metal to a metal, Si or Ge, nor two cations that only share an edge. A bond is listed as broken or made only if their distance also changes by more than 0.5 Å.", "cells_with_a_value": 5, "free_gas_in_r²SCAN+rVV10": {"bonds_Å": [1.277], "wavenumbers_per_cm": [2950]}, "median_energy_of_solution_eV": {"r²SCAN+rVV10": -0.5, "rev-vdW-DF2": -0.5, "PBE0-D3(BJ)": -0.49, "r²SCAN": -0.27}, "methods_with_dispersion_agree": {"on_the_sign": true, "spread_eV": 0.01, "as_a_percent_of_r²SCAN+rVV10's": 2}, "r²SCAN+rVV10's_median_with_the_gas's_zero-point_energy_eV": -0.45, "by_cell": {"cell 1": {"energy_above_the_free_gas_eV": {"r²SCAN+rVV10": -0.51, "rev-vdW-DF2": -0.5, "PBE0-D3(BJ)": -0.49, "r²SCAN": -0.27}, "r²SCAN+rVV10": {"zero-point_energy_above_the_free_gas's_eV": 0.05, "gas's_wavenumbers_per_cm": [40, 70, 100, 370, 550, 2640], "gas's_bonds_Å": [1.301], "nearest_contacts_Å": "H···O 1.92, H···Si 2.73, H···H 2.76, H···Si 2.78, H···H 2.80, Cl···H 2.83", "gas's_Bader_charge": -0.02, "from_its_centre_to_the_untouched_film's_nearest_atom_Å": 2.78, "film's_largest_move_Å": "O 0.09", "film's_strain_energy_eV": 0.03, "film's_bonds_changed": "none", "gas's_atoms_from_its_centre_Å": "Cl 0.01 0.03 0.01; H -0.50 -1.12 -0.31", "film's_atoms_within_4_Å_of_that_centre": "H -2.21 1.02 1.45; H 2.55 0.60 -1.72; O -1.18 -2.87 -0.75; H -0.28 -0.86 3.09; H -0.62 -0.81 -3.06; H 0.01 2.05 2.52; H 2.91 -0.77 1.46; H -2.79 -1.58 1.24; O 2.54 2.04 1.30; O 0.13 -3.33 1.47; O 1.58 3.17 -0.89; C 3.43 1.04 -1.24; C -2.97 1.81 1.54; Si -1.33 -3.49 0.77; Si 2.88 2.50 -0.22; O -2.70 2.45 -1.20; H 1.71 -3.29 -1.06; H 3.82 0.28 -0.55; Si -0.48 -3.14 -2.22; C -0.95 -1.79 -3.41"}}, "cell 2": {"energy_above_the_free_gas_eV": {"r²SCAN+rVV10": -0.47, "rev-vdW-DF2": -0.45, "PBE0-D3(BJ)": -0.47, "r²SCAN": -0.22}, "r²SCAN+rVV10": {"zero-point_energy_above_the_free_gas's_eV": 0.05, "gas's_wavenumbers_per_cm": [50, 70, 100, 430, 460, 2680], "gas's_bonds_Å": [1.299], "nearest_contacts_Å": "H···O 2.00, H···H 2.40, H···O 2.68, Cl···H 2.77, H···Si 2.90, H···C 3.02", "gas's_Bader_charge": -0.01, "from_its_centre_to_the_untouched_film's_nearest_atom_Å": 2.61, "film's_largest_move_Å": "H 0.26", "film's_strain_energy_eV": 0.04, "film's_bonds_changed": "none", "gas's_atoms_from_its_centre_Å": "Cl -0.03 0.02 0.00; H 1.14 -0.55 -0.01", "film's_atoms_within_4_Å_of_that_centre": "H 0.99 1.81 1.85; H 0.36 -2.80 -0.32; H -2.04 -2.18 0.71; H -1.67 -1.44 2.26; O 1.66 1.92 -2.03; O 2.81 -1.65 -0.01; H 1.55 -0.52 -3.03; O 3.39 0.89 -0.19; O -2.57 2.37 -0.36; C -1.90 -2.40 1.78; C 0.73 -3.51 0.43; O -3.35 0.12 -1.52; H -3.46 0.11 1.42; C 1.72 2.34 2.48; Si 3.01 2.19 -1.12; Si -0.36 -3.47 1.95"}}, "cell 3": {"energy_above_the_free_gas_eV": {"r²SCAN+rVV10": -0.5, "rev-vdW-DF2": -0.5, "PBE0-D3(BJ)": -0.5, "r²SCAN": -0.3}, "r²SCAN+rVV10": {"zero-point_energy_above_the_free_gas's_eV": 0.05, "gas's_wavenumbers_per_cm": [30, 40, 100, 420, 570, 2560], "gas's_bonds_Å": [1.307], "nearest_contacts_Å": "H···O 1.82, H···Si 2.82, H···Si 2.83, H···H 2.87, H···H 2.90, H···H 3.05", "gas's_Bader_charge": -0.04, "from_its_centre_to_the_untouched_film's_nearest_atom_Å": 3.13, "film's_largest_move_Å": "O 0.04", "film's_strain_energy_eV": 0.03, "film's_bonds_changed": "none", "gas's_atoms_from_its_centre_Å": "Cl -0.04 0.00 0.00; H 1.27 -0.07 -0.04", "film's_atoms_within_4_Å_of_that_centre": "O 3.09 -0.20 -0.06; H -0.74 -3.08 -0.62; H -2.16 -2.58 0.26; H 1.65 -2.94 -0.26; H -2.38 -0.77 2.28; H -1.44 -1.38 -2.81; H 2.26 1.20 2.34; H -1.30 0.21 3.23; H 0.78 0.97 -3.29; H 2.10 1.71 -2.36; C -1.78 -3.37 -0.41; O 3.06 2.46 -0.35; Si 3.73 1.21 0.47; Si 3.53 -1.57 -0.84; C 1.86 1.20 -3.30; C -2.19 -0.44 3.31"}}, "cell 4": {"energy_above_the_free_gas_eV": {"r²SCAN+rVV10": -0.51, "rev-vdW-DF2": -0.54, "PBE0-D3(BJ)": -0.53, "r²SCAN": -0.32}, "r²SCAN+rVV10": {"zero-point_energy_above_the_free_gas's_eV": 0.05, "gas's_wavenumbers_per_cm": [30, 40, 110, 490, 610, 2470], "gas's_bonds_Å": [1.314], "nearest_contacts_Å": "H···O 1.77, H···H 2.62, H···Si 2.82, H···Si 2.96, Cl···H 2.97, H···O 3.01", "gas's_Bader_charge": -0.03, "from_its_centre_to_the_untouched_film's_nearest_atom_Å": 2.99, "film's_largest_move_Å": "H 0.06", "film's_strain_energy_eV": 0.03, "film's_bonds_changed": "none", "gas's_atoms_from_its_centre_Å": "Cl -0.02 0.02 0.02; H 0.65 -0.67 -0.87", "film's_atoms_within_4_Å_of_that_centre": "H 0.70 0.10 2.91; O 1.54 -1.59 -2.09; H 2.75 0.89 -1.12; H 1.08 2.81 -0.84; H -3.41 0.42 -0.36; H 2.50 -2.41 1.30; H 3.50 -1.04 0.86; O 0.37 -3.66 -0.99; H -2.35 2.41 1.81; H 1.34 2.60 -2.57; Si 0.80 -3.02 -2.42; C 3.64 0.39 -1.53"}}, "cell 5": {"energy_above_the_free_gas_eV": {"r²SCAN+rVV10": -0.48, "rev-vdW-DF2": -0.45, "PBE0-D3(BJ)": -0.47, "r²SCAN": -0.24}, "r²SCAN+rVV10": {"zero-point_energy_above_the_free_gas's_eV": 0.05, "gas's_wavenumbers_per_cm": [30, 60, 130, 480, 600, 2480], "gas's_bonds_Å": [1.311], "nearest_contacts_Å": "H···O 1.74, Cl···H 2.64, H···Si 2.74, H···Si 2.85, H···H 3.05, H···H 3.19", "gas's_Bader_charge": -0.03, "from_its_centre_to_the_untouched_film's_nearest_atom_Å": 2.56, "film's_largest_move_Å": "H 0.16", "film's_strain_energy_eV": 0.04, "film's_bonds_changed": "none", "gas's_atoms_from_its_centre_Å": "Cl 0.01 0.00 -0.03; H -0.41 -0.03 1.21", "film's_atoms_within_4_Å_of_that_centre": "H 0.63 -2.54 -0.41; O -0.88 0.26 2.86; O 0.83 0.89 -3.11; H 0.12 3.13 1.27; O 2.89 1.17 -1.59; H -1.57 2.76 1.61; O -1.83 1.21 -2.92; C 1.18 -3.36 -0.90; O 2.33 -1.20 -2.62; Si -0.22 1.73 3.30; C -0.62 3.05 2.08; Si 2.35 0.39 -2.89; H -1.43 -3.47 0.32; Si -0.61 0.47 -3.68; H 0.28 -2.85 2.54; O -0.83 -1.12 -3.58; H 2.11 1.58 2.80"}}}, "run_times": ["r²SCAN+rVV10 relaxation and vibrations of the free gas, in VASP (2 atoms): 303 s on 16 vCPUs (Intel Xeon).", "single points in r²SCAN+rVV10, then rev-vdW-DF2, then r²SCAN, then PBE0-D3(BJ), in VASP, 16 runs (2 to 130 atoms): 176 to 2,116 s each on 16 vCPUs (AMD EPYC, Intel Xeon).", "r²SCAN+rVV10 relaxation of the film alone, in VASP, 9 runs (128 atoms): 177 to 742 s each on 16 vCPUs (AMD EPYC, Intel Xeon).", "the search for sites and paths with the learned potential PET-MAD-S 1.6, 5 runs (130 atoms): 2,406 to 8,567 s each on 16 vCPUs (AMD EPYC, Intel Xeon).", "r²SCAN+rVV10 relaxation of the gas at a site, in VASP, 20 runs (130 atoms): 144 to 566 s each on 16 vCPUs (AMD EPYC, Intel Xeon).", "r²SCAN+rVV10 search for the saddle at a top, in VASP, 23 runs (130 atoms): 343 to 3,326 s each on 16 vCPUs (AMD EPYC, Intel Xeon).", "r²SCAN+rVV10 relaxations from both sides of the highest top, in VASP, 5 runs (130 atoms): 1,304 to 2,245 s each on 16 vCPUs (AMD EPYC, Intel Xeon).", "single points in r²SCAN+rVV10, in VASP, 10 runs (128 atoms): 225 to 791 s each on 16 vCPUs (AMD EPYC, Intel Xeon).", "r²SCAN+rVV10 vibrations of the gas in the held film, in VASP, 10 runs (130 atoms): 647 to 1,040 s each on 16 vCPUs (AMD EPYC, Intel Xeon)."]}